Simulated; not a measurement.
{"formula": "Li8SnO6", "space_group": "R-3", "property": "shifts of the vibrations at Γ with pressure", "method": {"name": "harmonic modes at Γ, from force constants by perturbation theory in r²SCAN, in cells with 2% less and more volume, with the shape and atoms relaxed", "program": "The DFT code, with our own scripts for the modes and their slopes", "known_error": "In our tests on 14 insulators without moments, half of 62 measured slopes, all under 10 cm⁻¹ per GPa, were met within 0.4, and nine in ten within 1.1."}, "notes": ["A Grüneisen parameter is −d ln ν/d ln V, and a slope is that times the frequency over the bulk modulus, both at zero pressure and 0 K.", "Polar modes are taken at their transverse frequencies.", "In our tests, two codes' Grüneisen parameters differed by up to 0.15 for lines above 170 cm⁻¹, and mostly by up to 0.4 for those from 90 to 150, and none under 90 was compared.", "The values leave out spin–orbit coupling.", "The remaining notes are on the crystal's structure and ground state.", "The gap in r²SCAN is typically 20 to 30% too narrow, by our tests."], "structure": {"cell": {"a": 5.44, "c": 15.24}, "sites": [["Li", "6c", 0, 0, 0.3449], ["Li", "18f", -0.0195, 0.3552, 0.1205], ["Sn", "3a", 0, 0, 0], ["O", "18f", -0.0125, 0.3039, 0.9188]], "relaxed_in": "r²SCAN", "starting_structure": "a measured one from the Crystallography Open Database"}, "values": {"highest_mode_slope_cm-1_per_GPa": 8.6, "highest_mode_gruneisen_parameter": 1.36, "least_gruneisen_parameter_of_modes_from_50_cm-1": 0.36, "modes": [{"frequency_cm-1": 201, "symmetry": "Eg", "allowed_in": "Raman", "gruneisen_parameter": 2.12, "slope_cm-1_per_GPa": 4.1, "kinetic_energy_and_motion": "O 54%, Li 46%"}, {"frequency_cm-1": 208, "symmetry": "Ag", "allowed_in": "Raman", "gruneisen_parameter": 1.71, "slope_cm-1_per_GPa": 3.4, "kinetic_energy_and_motion": "Li 69%, O 31%"}, {"frequency_cm-1": 237, "symmetry": "Eu", "allowed_in": "infrared", "gruneisen_parameter": 0.78, "slope_cm-1_per_GPa": 1.8, "kinetic_energy_and_motion": "O 52%, Sn 24%, Li 24%"}, {"frequency_cm-1": 249, "symmetry": "Au", "allowed_in": "infrared", "gruneisen_parameter": 1.81, "slope_cm-1_per_GPa": 4.4, "kinetic_energy_and_motion": "Li 70%, Sn 28%"}, {"frequency_cm-1": 263, "symmetry": "Eu", "allowed_in": "infrared", "gruneisen_parameter": 1.88, "slope_cm-1_per_GPa": 4.8, "kinetic_energy_and_motion": "Li 77%"}, {"frequency_cm-1": 295, "symmetry": "Eg", "allowed_in": "Raman", "gruneisen_parameter": 1.38, "slope_cm-1_per_GPa": 3.9, "kinetic_energy_and_motion": "Li 54%, O 46%; stretches Li–O"}, {"frequency_cm-1": 309, "symmetry": "Eu", "allowed_in": "infrared", "gruneisen_parameter": 0.88, "slope_cm-1_per_GPa": 2.6, "kinetic_energy_and_motion": "O 66%, Li 23%"}, {"frequency_cm-1": 319, "symmetry": "Au", "allowed_in": "infrared", "gruneisen_parameter": 1.21, "slope_cm-1_per_GPa": 3.8, "kinetic_energy_and_motion": "O 67%, Sn 20%"}, {"frequency_cm-1": 363, "symmetry": "Au", "allowed_in": "infrared", "gruneisen_parameter": 0.36, "slope_cm-1_per_GPa": 1.3, "kinetic_energy_and_motion": "O 66%, Li 34%"}, {"frequency_cm-1": 372, "symmetry": "Eg", "allowed_in": "Raman", "gruneisen_parameter": 1.43, "slope_cm-1_per_GPa": 5.2, "kinetic_energy_and_motion": "Li 62%, O 38%"}, {"frequency_cm-1": 396, "symmetry": "Ag", "allowed_in": "Raman", "gruneisen_parameter": 1.28, "slope_cm-1_per_GPa": 4.9, "kinetic_energy_and_motion": "O 72%, Li 28%"}, {"frequency_cm-1": 404, "symmetry": "Eu", "allowed_in": "infrared", "gruneisen_parameter": 1.5, "slope_cm-1_per_GPa": 5.9, "kinetic_energy_and_motion": "Li 86%; stretches Li–O"}, {"frequency_cm-1": 421, "symmetry": "Ag", "allowed_in": "Raman", "gruneisen_parameter": 1.13, "slope_cm-1_per_GPa": 4.6, "kinetic_energy_and_motion": "O 60%, Li 40%"}, {"frequency_cm-1": 421, "symmetry": "Eg", "allowed_in": "Raman", "gruneisen_parameter": 1.33, "slope_cm-1_per_GPa": 5.4, "kinetic_energy_and_motion": "O 59%, Li 41%"}, {"frequency_cm-1": 447, "symmetry": "Au", "allowed_in": "infrared", "gruneisen_parameter": 1.61, "slope_cm-1_per_GPa": 7.0, "kinetic_energy_and_motion": "Li 58%, O 42%; stretches Li–O"}, {"frequency_cm-1": 455, "symmetry": "Ag", "allowed_in": "Raman", "gruneisen_parameter": 1.56, "slope_cm-1_per_GPa": 6.9, "kinetic_energy_and_motion": "Li 75%, O 25%"}, {"frequency_cm-1": 475, "symmetry": "Eu", "allowed_in": "infrared", "gruneisen_parameter": 1.21, "slope_cm-1_per_GPa": 5.5, "kinetic_energy_and_motion": "Li 55%, O 45%; stretches Li–O"}, {"frequency_cm-1": 482, "symmetry": "Eg", "allowed_in": "Raman", "gruneisen_parameter": 1.16, "slope_cm-1_per_GPa": 5.4, "kinetic_energy_and_motion": "O 62%, Li 38%"}, {"frequency_cm-1": 534, "symmetry": "Eg", "allowed_in": "Raman", "gruneisen_parameter": 1.14, "slope_cm-1_per_GPa": 5.9, "kinetic_energy_and_motion": "Li 64%, O 36%"}, {"frequency_cm-1": 538, "symmetry": "Au", "allowed_in": "infrared", "gruneisen_parameter": 1.21, "slope_cm-1_per_GPa": 6.3, "kinetic_energy_and_motion": "Li 84%; stretches Li–O"}, {"frequency_cm-1": 540, "symmetry": "Ag", "allowed_in": "Raman", "gruneisen_parameter": 0.82, "slope_cm-1_per_GPa": 4.3, "kinetic_energy_and_motion": "Li 70%, O 30%"}, {"frequency_cm-1": 563, "symmetry": "Eu", "allowed_in": "infrared", "gruneisen_parameter": 1.46, "slope_cm-1_per_GPa": 8.0, "kinetic_energy_and_motion": "O 71%, Li 26%"}, {"frequency_cm-1": 564, "symmetry": "Au", "allowed_in": "infrared", "gruneisen_parameter": 0.79, "slope_cm-1_per_GPa": 4.3, "kinetic_energy_and_motion": "O 58%, Li 39%"}, {"frequency_cm-1": 610, "symmetry": "Ag", "allowed_in": "Raman", "gruneisen_parameter": 0.97, "slope_cm-1_per_GPa": 5.7, "kinetic_energy_and_motion": "Li 94%"}, {"frequency_cm-1": 623, "symmetry": "Au", "allowed_in": "infrared", "gruneisen_parameter": 1.69, "slope_cm-1_per_GPa": 10.2, "kinetic_energy_and_motion": "Li 81%, O 16%; stretches Li–O"}, {"frequency_cm-1": 623, "symmetry": "Eu", "allowed_in": "infrared", "gruneisen_parameter": 1.37, "slope_cm-1_per_GPa": 8.3, "kinetic_energy_and_motion": "Li 88%; stretches Li–O"}, {"frequency_cm-1": 639, "symmetry": "Eg", "allowed_in": "Raman", "gruneisen_parameter": 1.47, "slope_cm-1_per_GPa": 9.1, "kinetic_energy_and_motion": "Li 94%; stretches Li–O"}, {"frequency_cm-1": 648, "symmetry": "Ag", "allowed_in": "Raman", "gruneisen_parameter": 1.36, "slope_cm-1_per_GPa": 8.6, "kinetic_energy_and_motion": "O 76%, Li 24%"}], "bulk_modulus_GPa": 103, "percent_change_of_axes_for_1_percent_of_volume": {"a": 0.33, "c": 0.33}}, "ground_state": {"method": "r²SCAN", "program": "dft", "energy_above_hull_meV_per_atom": 0, "magnetic_order": "none"}, "notes_on_the_results": {"notes": ["A separate calculation of its harmonic spectrum, by frozen waves, found no imaginary mode at its own wavevectors."]}, "run_times": {"this_property": ["r²SCAN relaxation in a fixed cell, 5 runs (15 atoms, 7×7×7 k-mesh): from 5 s (1 step) to 9 s (4 steps) on 16 vCPUs (AMD EPYC), summing to 37 s.", "r²SCAN DFPT Γ-point phonons with their ground state, 3 runs (15 atoms, 81 k-points): 15 to 18 s each on 16 vCPUs (Intel Xeon), summing to 48 s.", "Together these used 23 vCPU-minutes."]}}